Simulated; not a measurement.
{"formula": "Fr2RbTaPo4", "space_group": "I-42m", "property": "orbital make-up of the electronic states", "method": {"name": "r²SCAN+rVV10, with Löwdin's projections of the states", "program": "our DFT code", "known_error": "In our tests on 61 crystals, our DFT code and VASP agreed within 0.05 eV on a centre and 1 point on a share nine times in ten, but another choice of orbitals often changes a share by 10 to 60% of itself, and typically moves a centre by 0.1 eV, or by 0.3 for an early metal's d and 0.7 for a metal's p."}, "notes": ["Our DFT code projects the states on free atoms' orbitals, made orthogonal by Löwdin's method, and our own script averages over energy, so counts and shares are approximate.", "A shell's centre is the mean energy of the middle 80% of its filled states, over all its element's atoms, and its marks are the means around their 10% and 90% points. Its count includes its share of the bonds, so a formally empty shell has one too.", "Energies are from the valence-band top, and states are counted down to −17 eV. A shell may have gaps between its marks, so its centre is a mean and needn't be a level. Weight in a distant band can pull a mark far out, and the centre too.", "The shares of the highest filled and the lowest empty state are means over any states that are degenerate with them. Those within 0.3 eV can differ, since a flatter band nearby can outweigh that state.", "The rest of the states lies in shells that aren't named, such as most elements' outer s, or in no orbital, as between the atoms. Most metals' empty p shells aren't projected on, so their neighbours' counts and shares take in part of that weight.", "These states are calculated without spin–orbit coupling, which would split Po 6p, Rb 4p and Ta 5d.", "The remaining notes are on the crystal's structure and ground state.", "One compound that might be among its lowest competing phases, Ta₂₁Po₁₃ (structure by analogy, space group P6mm, with 136 atoms in its primitive cell), went uncalculated, so the energy above the hull may be too low.", "Nearly all the compounds of Fr and Po from which the hull is built are copies of like elements' compounds, so a missing competing phase is likelier than usual.", "Without spin–orbit coupling, the gap in r²SCAN+rVV10 of a compound of Pb, Bi or Po can be far wider than the real one, as it is in PbTe and Bi₂Te₃.", "With spin–orbit coupling a gap in r²SCAN+rVV10 is usually too narrow, so it needn't be nearer the real one than the gap without."], "structure": {"cell": {"a": 9.407, "c": 8.834}, "sites": [["Fr", "4c", 0, 0.5, 0], ["Rb", "2a", 0, 0, 0], ["Ta", "2b", 0, 0, 0.5], ["Po", "8i", 0.1665, 0.1665, 0.3232]], "relaxed_in": "r²SCAN+rVV10", "starting_structure": "a guess, made by putting other elements into another crystal's structure, with its cell estimated from like compounds, by learned potentials and a fit to DFT's volumes"}, "values": {"filled_shells": {"Rb 4p": {"electrons_per_atom": 6.0, "centre_eV": -11.16, "lower_mark_eV": -11.5, "upper_mark_eV": -11.0}, "Ta 5d": {"electrons_per_atom": 3.7, "centre_eV": -1.62, "lower_mark_eV": -4.4, "upper_mark_eV": -1.1}, "Po 6p": {"electrons_per_atom": 4.7, "centre_eV": -1.21, "lower_mark_eV": -2.4, "upper_mark_eV": -0.3}}, "shares_within_0.3_eV_of_the_valence_band_top_percent": {"Po 6p": 95, "Ta 5d": 1, "the rest": 4}, "shares_within_0.3_eV_of_the_conduction_band_bottom_percent": {"Ta 5d": 64, "Po 6p": 14, "the rest": 23}, "shares_of_the_highest_filled_state_percent": {"Po 6p": 98, "the rest": 2}, "shares_of_the_lowest_empty_state_percent": {"Ta 5d": 67, "Po 6p": 7, "the rest": 26}}, "ground_state": {"method": "r²SCAN+rVV10", "program": "our DFT code", "energy_above_hull_meV_per_atom": 27, "magnetic_order": "none"}, "notes_on_the_results": {"notes": ["The highest energy at which Rb 4p holds most of the states is −10.96 eV, and the next band begins 2.95 eV above that."]}, "run_times": {"this_property": ["Our DFT code, r²SCAN+rVV10 single point with density of states (8 atoms, 4×4×4 k-mesh, 9×9×9 k-mesh for the density of states): 39 s on 16 vCPUs (Intel Xeon)."]}}